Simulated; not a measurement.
{"material": "amorphous SiO₂/largely crystalline HfO₂ with an oxide layer of 75% Dy and 25% Na", "family": "dipole layers between amorphous silica and largely crystalline hafnia", "design": {"dopant": "Na", "codopant": "Dy", "share": 75}, "added_cations_1e14_per_cm2": {"Dy": 5.44, "Na": 1.81}, "method": "Learned potentials made this structure. NEP89 quenched the two films, and PET-MAD relaxed them, and then, with every mass set to 25 u, melted the middle of the stack at 5000 K, held it at 3200 K for 4.5 ps, cooled it to 1400 K in 9 ps and then to 100 K, and relaxed it. r²SCAN in our DFT code at 500 eV (PAW, Γ point, dipole correction) then relaxed it for up to 12 steps, towards 0.12 eV/Å. Atoms tagged 0 stayed where the potentials put them, and those tagged 2 moved as one body. The undoped stacks' and crystalline oxides' values were calculated beforehand in our DFT code, with the same PAW files. A threshold shift is the vacuum step of a blank, which is the same stack with a layer of HfO₂, less this stack's. The learned potential is poor for open 4f shells, so it melted Y in place of Dy, and only the DFT relaxation tells the two apart. There Dy is trivalent, with its 4f electrons held in the core, so their levels are left out of the gap.", "check_against_measurements": "This method missed its check: for six elements, differences between mean shifts were 0.32 V off, where 0.25 was allowed and predicting no change gives 0.44. That supports a large change's direction, and not its size. The other quantities are unchecked. Measured with Dy alone, in other stacks: about −0.25 V from a 1 nm cap, of which an unknown share reached the interface (Van Elshocht et al., Journal of Vacuum Science and Technology B 27, 209, 2009). No measured shift was compared for Na.", "limits": "There is no silicon channel, gate metal or fixed charge, and the layer was put at the interface by hand. The potentials have no explicit long-range electrostatics. PET-MAD's energies favour large dipoles more than r²SCAN's do, so it probably exaggerates differences between layers. The slab's free faces can set its gap. The melt's height is fixed by an assumed volume for each oxide, which the added thickness mostly repeats.", "note": "This is one small glass. Its step scatters from glass to glass by 0.6 to 1.2 V, depending on the layer, so only the mean of many is a prediction. A state's shares are as our DFT code divides it among the atoms, and another division would give other shares.", "caution": "Some of these results are doubtful; see the notes after them.", "zero_of_the_shifts": "The blank only adds HfO₂ to HfO₂, which should shift nothing, yet its vacuum step lies 0.26 ± 0.05 V from that of the stack with no layer, for an unknown cause. So the zero of these shifts is unsure by about that much, and those from the blank were mostly more negative than the measured ones.", "threshold_shift_of_all_cells_V": {"mean": -0.84, "standard_error": 0.089, "cells": 127, "mean_from_the_stack_with_no_layer": -0.579}, "r2SCAN": {"vacuum_step_hafnia_less_silica_eV": -1.877, "slab_gap_eV": 4.158, "highest_filled_state_shares": {"O": 0.95, "Si": 0.01, "Hf": 0.01, "Dy": 0.02, "Na": 0.0}, "lowest_empty_state_shares": {"O": 0.42, "Si": 0.0, "Hf": 0.58, "Dy": 0.0, "Na": 0.0}, "threshold_shift_V": 0.019, "largest_force_left_eV_per_angstrom": 0.398, "dopants": {"Dy": {"effective_coordination_number": 4.91, "oxygen_bond_angstrom": 2.248, "share_of_its_oxygens_on_Si": 0.37, "share_of_its_oxygens_on_Hf": 0.53}, "Na": {"effective_coordination_number": 4.21, "oxygen_bond_angstrom": 2.327, "share_of_its_oxygens_on_Si": 0.36, "share_of_its_oxygens_on_Hf": 0.73}}, "Si_O_Si_bridges": 43, "oxygens_on_one_Si": 10, "O_O_bonds": 0}, "structure_from_the_learned_potentials": {"cell_angstrom": [10.5, 10.5, 29.0], "elements": "O O Si O Si O O O O O Si Si O O O O O O O Si O O Si O O O O O Si O O O O Si O Si O Si O O Si O O O Si O O O Si O Si Si Si Si Si O O O O O O O O O Si Si Si Si O Si O Si Hf O O O Hf Hf O O O O O O Hf Hf O O O O O O O O O O O O O O O Hf Hf O O Hf Hf O O Hf Hf O O O Hf O O Hf Hf Hf O Hf O O O O O Hf O O Hf Hf O Hf O O O O Hf Hf O O Hf Hf Dy Na O O O O O O O Dy O Dy Na Dy O Dy Dy O", "tags": "000100110111100000111011001101010000010101100100101111111100111110000000112212212121222121111221222222112111122221221122112121122211211112121112111111111111111111", "positions_angstrom": [[3.497, 2.172, 6.256], [4.709, 10.22, 8.583], [0.591, 2.062, 8.618], [7.486, 2.628, 9.563], [2.102, 1.363, 6.266], [1.678, 7.81, 5.159], [0.757, 1.952, 10.202], [2.689, 3.056, 11.458], [9.574, 1.588, 8.275], [8.725, 0.303, 10.378], [6.579, 4.008, 9.833], [6.977, 5.79, 12.462], [5.187, 3.581, 10.642], [1.025, 2.388, 5.601], [9.637, 4.157, 6.349], [4.038, 8.484, 5.811], [7.383, 0.137, 8.226], [5.687, 0.768, 6.416], [4.67, 7.51, 10.754], [3.77, 4.248, 11.208], [9.909, 6.35, 10.506], [10.448, 8.305, 8.892], [4.599, 0.985, 9.593], [7.098, 5.115, 10.949], [1.365, 6.654, 7.539], [8.922, 6.267, 7.97], [8.131, 8.159, 9.802], [2.276, 7.711, 9.815], [2.509, 8.99, 5.917], [8.378, 6.604, 12.624], [2.26, 10.498, 5.391], [3.141, 0.895, 10.199], [4.19, 7.248, 8.187], [8.236, 1.189, 9.094], [9.948, 6.637, 5.624], [6.011, 10.142, 7.558], [7.526, 5.428, 5.93], [3.673, 6.886, 9.676], [5.747, 3.474, 6.331], [4.788, 9.39, 12.569], [4.978, 2.168, 6.871], [4.121, 6.344, 15.451], [9.89, 9.536, 15.028], [4.911, 2.234, 8.514], [9.001, 5.64, 6.478], [5.838, 6.95, 12.894], [5.216, 6.1, 6.291], [1.629, 1.094, 7.815], [9.769, 0.194, 16.171], [0.963, 3.523, 7.978], [4.539, 7.796, 12.345], [9.317, 7.193, 9.228], [6.002, 10.39, 12.176], [2.027, 1.589, 11.163], [9.798, 7.015, 11.995], [3.403, 5.322, 10.008], [3.088, 7.643, 13.042], [1.642, 0.616, 12.356], [6.573, 4.87, 8.384], [2.074, 9.091, 7.469], [7.249, 9.364, 11.929], [5.663, 0.783, 10.84], [9.775, 8.692, 11.784], [6.372, 0.643, 13.529], [8.498, 9.302, 10.921], [6.244, 4.941, 6.777], [4.938, 7.596, 6.819], [1.471, 7.997, 8.464], [6.199, 8.6, 7.091], [1.042, 6.544, 5.94], [1.518, 5.007, 5.656], [0.704, 3.779, 6.376], [10.146, 6.653, 19.621], [2.634, 2.767, 15.802], [6.4, 6.588, 22.026], [9.9, 4.065, 21.836], [6.103, 2.053, 19.969], [8.149, 5.473, 22.318], [8.145, 9.352, 23.772], [8.723, 8.116, 19.783], [6.4, 4.064, 21.834], [8.28, 5.614, 20.063], [2.899, 6.588, 22.028], [8.142, 0.665, 16.104], [4.649, 5.474, 22.318], [1.148, 0.225, 22.304], [8.152, 6.913, 23.838], [8.304, 0.506, 20.192], [9.898, 1.345, 22.018], [2.677, 10.14, 15.014], [4.415, 5.697, 20.272], [6.135, 1.042, 18.246], [1.167, 5.378, 20.252], [4.647, 9.353, 23.776], [4.649, 6.912, 23.841], [9.81, 3.538, 17.936], [6.396, 9.316, 21.823], [4.647, 4.099, 23.787], [9.899, 6.591, 22.016], [4.647, 1.657, 23.833], [9.899, 9.319, 21.821], [6.4, 8.063, 23.409], [3.043, 7.537, 19.728], [4.304, 2.905, 19.753], [2.899, 9.314, 21.822], [6.784, 7.329, 19.457], [9.823, 9.813, 19.621], [1.075, 0.487, 20.137], [5.459, 2.11, 15.7], [1.148, 5.473, 22.317], [9.899, 8.061, 23.403], [1.15, 4.099, 23.789], [1.148, 1.657, 23.835], [0.624, 4.861, 15.477], [2.899, 8.062, 23.409], [2.898, 1.34, 22.017], [4.635, 0.416, 20.18], [3.679, 1.132, 15.854], [9.899, 2.807, 23.416], [6.398, 2.806, 23.415], [3.432, 0.789, 17.781], [0.843, 3.261, 16.623], [8.148, 4.099, 23.791], [7.233, 3.162, 18.811], [2.897, 4.064, 21.833], [3.232, 8.816, 18.229], [2.777, 6.109, 18.358], [4.647, 0.224, 22.302], [1.144, 6.912, 23.838], [6.398, 1.34, 22.02], [7.02, 2.188, 16.815], [2.941, 4.54, 19.569], [8.148, 1.657, 23.837], [2.814, 1.371, 19.524], [0.952, 8.146, 19.736], [1.898, 2.97, 18.663], [9.658, 6.314, 17.724], [1.147, 9.352, 23.775], [8.24, 4.782, 18.084], [8.148, 0.227, 22.303], [3.85, 4.92, 12.653], [6.797, 8.791, 18.148], [5.104, 9.742, 18.378], [2.899, 2.806, 23.412], [6.236, 5.854, 15.527], [10.006, 2.626, 20.0], [7.689, 7.471, 15.351], [1.437, 7.606, 15.304], [7.491, 4.085, 16.321], [0.4, 6.78, 13.126], [5.09, 9.689, 16.242], [6.82, 4.755, 13.662], [6.622, 6.081, 17.925], [3.262, 8.216, 16.146], [0.093, 1.557, 15.932], [9.945, 6.884, 15.487], [5.81, 2.838, 13.424], [1.33, 9.279, 13.533], [4.983, 8.178, 19.841], [7.0, 9.509, 15.096], [2.42, 5.752, 14.143], [9.985, 10.126, 17.682]]}, "structure_after_r2SCAN": {"cell_angstrom": [10.5, 10.5, 29.0], "elements": "O O Si O Si O O O O O Si Si O O O O O O O Si O O Si O O O O O Si O O O O Si O Si O Si O O Si O O O Si O O O Si O Si Si Si Si Si O O O O O O O O O Si Si Si Si O Si O Si Hf O O O Hf Hf O O O O O O Hf Hf O O O O O O O O O O O O O O O Hf Hf O O Hf Hf O O Hf Hf O O O Hf O O Hf Hf Hf O Hf O O O O O Hf O O Hf Hf O Hf O O O O Hf Hf O O Hf Hf Dy Na O O O O O O O Dy O Dy Na Dy O Dy Dy O", "tags": "000100110111100000111011001101010000010101100100101111111100111110000000112212212121222121111221222222112111122221221122112121122211211112121112111111111111111111", "positions_angstrom": [[3.497, 2.172, 6.256], [4.709, 10.22, 8.583], [0.591, 2.062, 8.618], [7.538, 2.631, 9.525], [2.102, 1.363, 6.266], [1.678, 7.81, 5.159], [0.811, 1.959, 10.204], [2.783, 3.066, 11.455], [9.574, 1.588, 8.275], [8.736, 0.308, 10.368], [6.677, 4.011, 9.79], [7.29, 5.757, 12.355], [5.276, 3.612, 10.543], [1.025, 2.388, 5.601], [9.637, 4.157, 6.349], [4.038, 8.484, 5.811], [7.383, 0.137, 8.226], [5.687, 0.768, 6.416], [4.823, 7.205, 10.631], [3.848, 4.23, 11.083], [10.048, 6.393, 10.449], [10.448, 8.305, 8.892], [4.629, 0.994, 9.573], [7.32, 5.075, 10.861], [1.365, 6.654, 7.539], [8.922, 6.267, 7.97], [8.126, 8.163, 9.938], [2.314, 7.706, 9.81], [2.509, 8.99, 5.917], [8.75, 6.412, 12.624], [2.26, 10.498, 5.391], [3.19, 0.904, 10.201], [4.19, 7.248, 8.187], [8.236, 1.189, 9.094], [9.948, 6.637, 5.624], [6.011, 10.142, 7.558], [7.526, 5.428, 5.93], [3.66, 6.8, 9.627], [5.747, 3.474, 6.331], [4.883, 9.32, 12.124], [4.978, 2.168, 6.871], [4.796, 6.338, 15.38], [10.474, 9.435, 14.853], [4.911, 2.234, 8.514], [9.001, 5.64, 6.478], [6.27, 7.041, 12.675], [5.216, 6.1, 6.291], [1.629, 1.094, 7.815], [10.474, 0.253, 15.82], [0.963, 3.523, 7.978], [4.865, 7.692, 12.161], [9.307, 7.212, 9.242], [5.937, 10.508, 12.146], [2.089, 1.606, 11.166], [10.044, 7.076, 11.935], [3.313, 5.239, 9.908], [3.508, 7.522, 13.002], [1.772, 0.618, 12.361], [6.573, 4.87, 8.384], [2.074, 9.091, 7.469], [7.4, 9.716, 12.206], [5.766, 0.861, 10.762], [9.802, 8.73, 11.801], [5.744, 0.871, 13.474], [8.513, 9.359, 11.026], [6.244, 4.941, 6.777], [4.938, 7.596, 6.819], [1.471, 7.997, 8.464], [6.199, 8.6, 7.091], [1.042, 6.544, 5.94], [1.518, 5.007, 5.656], [0.704, 3.779, 6.376], [11.048, 6.852, 19.316], [3.435, 2.714, 15.232], [7.336, 6.804, 21.664], [10.836, 4.281, 21.474], [7.02, 2.172, 19.589], [9.085, 5.689, 21.956], [9.081, 9.568, 23.41], [9.624, 8.342, 19.336], [7.335, 4.28, 21.472], [9.221, 5.811, 19.744], [3.835, 6.803, 21.666], [8.871, 0.734, 15.704], [5.585, 5.69, 21.956], [2.084, 0.441, 21.942], [9.088, 7.129, 23.476], [9.234, 0.72, 19.853], [10.834, 1.56, 21.656], [3.288, 10.068, 14.893], [5.319, 5.912, 19.915], [7.161, 1.104, 17.916], [2.122, 5.59, 19.881], [5.582, 9.569, 23.414], [5.585, 7.128, 23.479], [10.684, 3.448, 17.636], [7.332, 9.532, 21.461], [5.583, 4.315, 23.425], [10.835, 6.806, 21.654], [5.583, 1.873, 23.471], [10.835, 9.535, 21.459], [7.336, 8.278, 23.047], [3.962, 7.823, 19.484], [5.211, 3.09, 19.364], [3.835, 9.53, 21.46], [7.74, 7.507, 18.98], [10.775, 10.03, 19.282], [2.016, 0.728, 19.753], [6.252, 2.448, 15.561], [2.084, 5.689, 21.955], [10.835, 8.277, 23.041], [2.086, 4.315, 23.427], [2.084, 1.872, 23.473], [1.323, 4.773, 15.227], [3.835, 8.278, 23.047], [3.834, 1.556, 21.655], [5.546, 0.602, 19.807], [4.562, 1.073, 15.261], [10.835, 3.022, 23.054], [7.334, 3.022, 23.053], [4.489, 1.015, 17.315], [1.687, 3.15, 16.253], [9.083, 4.315, 23.429], [8.02, 3.344, 18.417], [3.833, 4.279, 21.471], [4.023, 9.198, 18.085], [3.709, 6.478, 18.024], [5.583, 0.44, 21.94], [2.08, 7.128, 23.476], [7.334, 1.556, 21.658], [7.892, 2.349, 16.448], [3.883, 4.772, 19.161], [9.084, 1.873, 23.475], [3.785, 1.541, 19.022], [1.838, 8.359, 19.45], [2.868, 3.183, 18.176], [10.599, 6.365, 17.455], [2.083, 9.568, 23.413], [9.234, 4.823, 17.792], [9.084, 0.443, 21.941], [4.194, 4.898, 12.486], [7.667, 8.855, 17.491], [5.99, 9.927, 17.954], [3.834, 3.022, 23.05], [6.894, 5.733, 15.47], [11.062, 2.769, 19.699], [8.379, 7.279, 15.192], [2.075, 7.522, 15.224], [8.573, 4.235, 15.974], [0.767, 6.974, 12.963], [5.783, 9.68, 15.892], [7.043, 4.721, 13.532], [7.517, 6.08, 17.668], [3.876, 8.202, 16.094], [0.836, 1.556, 15.449], [10.596, 6.74, 15.2], [5.653, 3.147, 13.176], [1.89, 9.208, 13.462], [5.965, 8.375, 19.39], [7.848, 9.276, 15.145], [3.112, 5.689, 14.169], [10.793, 10.334, 17.358]]}, "notes_on_the_results": {"known_limit": "Where our DFT code holds a lanthanide's 4f shell in the core, it uses pslibrary's PAW files with an added f projector. That projector was set by agreement with VASP, so a repeat in VASP isn't wholly independent. "}, "run_times": ["melt and quench of 2 cells with the learned potential PET-MAD, 64 runs (162 atoms): 2,286 to 7,151 s each on 4 vCPUs (AMD EPYC, Intel Xeon).", "r²SCAN relaxation in our DFT code, 127 runs (162 atoms): 120 to 1,140 s each on 16 vCPUs (AMD EPYC, Intel Xeon).", "HSE06 single point in our DFT code, 4 runs (162 atoms): 818 to 1,476 s each on 16 vCPUs (Intel Xeon)."]}